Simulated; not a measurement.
{"formula": "CaPd2Al3", "space_group": "Cmcm", "property": "plasma frequency and Fermi velocity", "method": {"name": "r²SCAN", "program": "The DFT code and BoltzTraP2 26.3.1", "known_error": "In our tests on 28 metals, its plasma frequencies missed the measured ones by 13% in the median and were mostly too high, most of all in the magnets Fe and FeSn, at 1.7 and 2.6 times the measured."}, "notes": ["BoltzTraP2 interpolated the bands from 2817 irreducible k-points. The sums over the Fermi surface are at 300 K, without spin–orbit coupling. The plasma frequency is Drude's, unscreened. All electrons are taken to have one mean free path λ, which isn't calculated. Correlations that make electrons heavier are left out."], "caution": "The crystal's structure or ground state is in some doubt; see the notes after the results.", "values": {"plasma_frequency_eV": 4.41, "rms_fermi_velocity_1e5_m_per_s": 5.85, "resistivity_times_mean_free_path_1e-16_ohm_m2": 16.0, "lowest_plasma_frequency_eV": 3.78, "highest_plasma_frequency_eV": 4.73, "resistivity_times_mean_free_path_along_best_axis_1e-16_ohm_m2": 14.0, "resistivity_times_mean_free_path_along_worst_axis_1e-16_ohm_m2": 20.1}, "structure": {"cell": {"a": 9.887, "b": 8.184, "c": 5.48}, "sites": [["Ca", "4c", 0, 0.152, 0.25], ["Pd", "8e", 0.2856, 0, 0], ["Al", "4c", 0, 0.5451, 0.25], ["Al", "8g", 0.1846, 0.7759, 0.25]], "relaxed_in": "r²SCAN", "starting_structure": "a calculated one from the Alexandria database"}, "ground_state": {"method": "r²SCAN", "program": "dft", "energy_above_hull_meV_per_atom": 71, "magnetic_order": "none"}, "notes_on_the_results": {"notes": ["The plasma frequency is 4.73 eV along b, 4.65 along a and 3.78 along c, with a root mean square of 4.41. On their own k-mesh, these sums have 0.40 states per eV and atom at the Fermi level.", "The resistivity times λ is 14.0 × 10⁻¹⁶ Ω m² along b, 15.2 along a and 20.1 along c, with a harmonic mean of 16.0.", "The remaining notes are on the crystal's structure and ground state.", "The crystal lies 71 meV per atom above another structure of this formula, a measured one (COD 1552428) in space group P6/mmm."]}, "run_times": {"this_property": ["r²SCAN single point with band energies, 11 runs (12 atoms, 192 k-points): from 9 s (bands at 155 k-points) to 60 s (bands at 1,060 k-points) on 16 vCPUs (Intel Xeon), summing to 4.5 min.", "BoltzTraP2, band interpolation and Boltzmann transport, 5 runs (12 atoms, 6 bands): from 6 s (64 irreducible k-points) to 67 s (2,817 irreducible k-points) on 4 vCPUs (AMD EPYC), summing to 1.7 min.", "Together these used 79 vCPU-minutes."]}}